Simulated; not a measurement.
{"formula": "Ba2RhN", "space_group": "P4/mmm", "property": "orbital make-up of the electronic states", "method": {"name": "r²SCAN+rVV10, with Löwdin's projections of the states", "program": "our DFT code", "known_error": "In our tests on 61 crystals, our DFT code and VASP agreed within 0.05 eV on a centre and 1 point on a share nine times in ten, but another choice of orbitals often changes a share by 10 to 60% of itself, and typically moves a centre by 0.1 eV, or by 0.3 for an early metal's d and 0.7 for a metal's p."}, "notes": ["Our DFT code projects the states on free atoms' orbitals, made orthogonal by Löwdin's method, and our own script averages over energy, so counts and shares are approximate.", "A shell's centre is the mean energy of the middle 80% of its filled states, over all its element's atoms, and its marks are the means around their 10% and 90% points. Its count includes its share of the bonds, so a formally empty shell has one too.", "What a shell has below the lowest energy that is counted, as in the 2s bands of N, O and F, is left out, so its count can be short.", "Energies are from the Fermi level, and states are counted down to −12 eV, or −17 for Ba 5p. A shell may have gaps between its marks, so its centre is a mean and needn't be a level. Weight in a distant band can pull a mark far out, and the centre too.", "Densities of states are of both spins, and are converged to about 5%, except beside narrow peaks and in dips. Those at the Fermi level are averaged over about 0.1 eV, so beside a steep edge they take in its tail.", "The rest of the states lies in shells that aren't named, such as most elements' outer s, or in no orbital, as between the atoms. Most metals' empty p shells aren't projected on, so their neighbours' counts and shares take in part of that weight.", "The empty d shell of Ba is projected on for the shares, and not for the counts.", "The d shell of Ba is wide enough to take in part of the neighbours' states, so its weight at the Fermi level can be too high.", "These states are calculated without spin–orbit coupling, which would split Ba 5p."], "caution": "The crystal's structure or ground state is in some doubt; see the notes after the results.", "values": {"filled_shells": {"Ba 5p": {"electrons_per_atom": 6.0, "centre_eV": -13.99, "lower_mark_eV": -14.6, "upper_mark_eV": -13.4}, "Rh 4d": {"electrons_per_atom": 8.1, "centre_eV": -2.67, "lower_mark_eV": -5.2, "upper_mark_eV": -1.4}, "N 2p": {"electrons_per_atom": 4.3, "centre_eV": -4.07, "lower_mark_eV": -6.3, "upper_mark_eV": -1.3}}, "states_at_the_fermi_level_per_eV_per_atom": 0.61, "mean_states_per_eV_per_atom_in_ranges_from_the_fermi_level": {"−1.5 to 0 eV": 0.47, "−0.3 to 0 eV": 0.74, "0 to 0.3 eV": 0.61, "0 to 1.5 eV": 0.67}, "shares_at_the_fermi_level_percent": {"Ba 5d": 54, "Rh 4d": 17, "N 2p": 10, "the rest": 18}, "states_at_the_fermi_level_per_eV_per_atom_of_its_element": {"Ba 5d": 0.66, "Rh 4d": 0.42, "N 2p": 0.24}}, "structure": {"cell": {"a": 5.654, "c": 3.792}, "sites": [["Ba", "2e", 0, 0.5, 0.5], ["Rh", "1a", 0, 0, 0], ["N", "1b", 0, 0, 0.5]], "relaxed_in": "r²SCAN+rVV10", "starting_structure": "a calculated one from the Alexandria database"}, "ground_state": {"method": "r²SCAN+rVV10", "program": "our DFT code", "energy_above_hull_meV_per_atom": 5, "magnetic_order": "ferromagnetic", "kind_of_order_is_decided_in_this_method": false}, "notes_on_the_results": {"notes": ["Within 1.5 eV of the Fermi level the density of states, per eV and atom and averaged over about 0.1 eV, is highest (1.35) at the upper end of that range. Within 1.5 eV of the Fermi level it is lowest (0.24) at −1.25 eV.", "The remaining notes are on the crystal's structure and ground state.", "The magnetic order is undecided, since no order with opposed spins was tried. DFT often gives a metal weak moments that the real one lacks, so this one's may not be real."]}, "run_times": {"this_property": ["Our DFT code, r²SCAN+rVV10 single point with density of states, 2 runs (4 atoms, 441 k-points, 2,448-point k-mesh for the density of states, spin-polarised): 24 to 26 s each on 16 vCPUs (AMD EPYC).", "Of these, the runs added for the analysis of the shells (methods run: r²SCAN+rVV10) used 6.4 vCPU-minutes.", "Of these, the runs added for the analysis of the Fermi level (methods run: r²SCAN+rVV10) used 6.9 vCPU-minutes.", "A calculation may also rest on runs that weren't added for it."]}}